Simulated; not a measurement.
{"formula": "C22H28Ag2N4O10S2", "space_group": "P-1", "property": "band gap", "method": {"name": "HSE06, without phonons or spin–orbit coupling, but for the values that name the coupling", "program": "dft", "known_error": "In our tests on 80 compounds of Cu or Ag, HSE06 missed the measured gap by 0.35 eV on average, and was usually too narrow."}, "notes": ["Coordinates of k are in the reciprocal axes of the conventional cell."], "structure": {"cell": {"a": 7.783, "b": 9.158, "c": 10.263, "alpha": 71.81, "beta": 76.46, "gamma": 72.95}, "sites": [["Ag", "2i", 0.1955, 0.4666, 0.0592], ["C", "2i", 0.0292, 0.3392, 0.3613], ["C", "2i", 0.0908, 0.6642, 0.5154], ["C", "2i", 0.0995, 0.9901, 0.0024], ["C", "2i", 0.1085, 0.4013, 0.7322], ["C", "2i", 0.2261, 0.5285, 0.4997], ["C", "2i", 0.2332, 0.3946, 0.6127], ["C", "2i", 0.3555, 0.5265, 0.3695], ["C", "2i", 0.3678, 0.6663, 0.2661], ["C", "2i", 0.4065, 0.6086, 0.7789], ["C", "2i", 0.4719, 0.3862, 0.3438], ["C", "2i", 0.4922, 0.6621, 0.146], ["O", "2i", 0.0075, 0.2554, 0.0711], ["O", "2i", 0.0571, 0.0099, 0.2563], ["O", "2i", 0.265, 0.9921, 0.5626], ["O", "2i", 0.3153, 0.0922, 0.0937], ["O", "2i", 0.4848, 0.9555, 0.3259], ["N", "2i", 0.0219, 0.4686, 0.2538], ["N", "2i", 0.3949, 0.4731, 0.877], ["H", "2i", 0.0745, 0.7729, 0.4332], ["H", "2i", 0.1353, 0.235, 0.3488], ["H", "2i", 0.1123, 0.3005, 0.8223], ["H", "2i", 0.1736, 0.0359, 0.9], ["H", "2i", 0.1666, 0.8661, 0.0421], ["H", "2i", 0.1523, 0.9781, 0.6249], ["H", "2i", 0.2848, 0.78, 0.2788], ["H", "2i", 0.3444, 1.0052, 0.6176], ["H", "2i", 0.312, 0.7153, 0.7995], ["H", "2i", 0.3352, 0.285, 0.6117], ["H", "2i", 0.3855, -0.0323, 0.4039], ["H", "2i", 0.4298, 0.0061, 0.2417], ["H", "2i", 0.4718, 0.2719, 0.4173], ["H", "2i", 0.4923, 0.2302, 0.9336], ["S", "2i", 0.1215, 0.0956, 0.1152]], "relaxed_in": "r²SCAN+rVV10", "starting_structure": "a measured one from the Crystallography Open Database"}, "values": {"band_gap_eV": 3.21, "gap_type": "indirect", "valence_top_at": "zone-boundary point k = (0, 0, 0.5)", "conduction_bottom_at": "zone-boundary point k = (0, 0.5, 0)", "least_direct_gap_eV": 3.27, "least_direct_gap_at": "zone-boundary point k = (0, 0.5, 0)", "band_gap_with_spin_orbit_eV": 3.2}, "ground_state": {"method": "r²SCAN+rVV10", "program": "dft", "energy_above_hull_meV_per_atom": 196, "band_gap_eV": 2.12, "magnetic_order": "none"}, "notes_on_the_results": {"notes": ["The gap with spin–orbit coupling is HSE06's, less the 0.01 eV that the coupling takes from the gap in r²SCAN on this structure."]}, "run_times": {"this_property": ["HSE06 single point with band energies (68 atoms, 18 k-points, bands at 6 k-points): 46 s on 32 vCPUs (AMD EPYC).", "r²SCAN single point, 2 runs (68 atoms): 11 s (18 k-points) and 21 s (60 k-points) on 16 vCPUs (AMD EPYC).", "r²SCAN single point with band energies, 2 runs (68 atoms, 18 k-points): 13 s (bands at 15 k-points) and 33 s (bands at 77 k-points) on 16 vCPUs (AMD EPYC).", "r²SCAN+SOC single point with band energies (68 atoms, 18 k-points, with a search for the band edges over many further k-points): 39 s on 16 vCPUs (AMD EPYC).", "Together these used 56 vCPU-minutes.", "Of these, the runs added for a study of the band edges with spin–orbit coupling (methods run: r²SCAN, r²SCAN+SOC) used 31 vCPU-minutes.", "A calculation may also rest on runs that weren't added for it."]}}